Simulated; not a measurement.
{"formula": "Pd7AuSe2", "space_group": "I4/mmm", "property": "optical response and colour of a metal", "method": {"name": "r²SCAN", "program": "dft", "known_error": "In our tests on 21 metals, its reflectance near 633 nm missed the measured one by 4 percentage points in the median, but by 19 to 28 in copper, TiN and AuAl₂, and in an earlier test by 38 in VN."}, "notes": ["The spectrum is that of independent particles, without local fields or spin–orbit coupling. The free electrons' damping isn't calculated, but taken as 0.1 eV. The transitions between bands are smeared by 0.1 eV, and their lifetimes, which would smooth peaks and dips, are left out.", "A reflectance is a flat surface's at normal incidence, and the colour is that of its mirror reflection in daylight. They and ε are means over polarisations. The film is free-standing and has that mean ε, and the sunlight is AM1.5G. The sphere is far smaller than the wavelength, and a value for a range is a mean over photon energy.", "The lowest plasmon is taken as the first energy at which ε₁ rises through zero with an ε₂ under 2, or under 5 if that zero is sharp."], "values": {"unscreened_plasma_energy_of_free_electrons_eV": 4.15, "least_unscreened_plasma_energy_over_polarisations_eV": 3.74, "polarisation_of_plasmon_and_onset": "along c", "lowest_plasmon_eV": null, "interband_onset_eV": null, "reflectance_percent": {"450 nm": 56, "550 nm": 58, "633 nm": 59, "650 nm": 58}, "permittivity_at_633_nm": {"ε1": -4.0, "ε2": 22}, "interband_ε2": {"0.5 eV": 75, "0.75 eV": 49, "1 eV": 28, "1.25 eV": 27, "1.5 eV": 23, "2 eV": 21, "3 eV": 10, "5 eV": 4.2}, "plasmonic_quality_−ε1/ε2_at_633_nm": 0.18, "colour_CIELAB": {"L*": 81, "a*": 1, "b*": 2, "C*": 2}, "sunlight_absorbed_by_an_opaque_piece_percent": 38, "daylight_through_a_10_nm_film_percent": 24, "width_of_hyperbolic_range_eV": 0.0, "absorption_of_a_small_sphere_in_water_um2_per_um3": {"400 to 700 nm": 18, "700 to 1350 nm": 5.6}, "mean_interband_ε2_from_800_to_2500_nm": 39}, "structure": {"cell": {"a": 4.028, "c": 20.653}, "sites": [["Pd", "2a", 0, 0, 0], ["Pd", "4d", 0, 0.5, 0.25], ["Pd", "8g", 0, 0.5, 0.0965], ["Au", "2b", 0, 0, 0.5], ["Se", "4e", 0, 0, 0.1696]], "relaxed_in": "r²SCAN", "starting_structure": "a calculated one from the Alexandria database"}, "ground_state": {"method": "r²SCAN", "program": "dft", "energy_above_hull_meV_per_atom": 67, "magnetic_order": "none"}, "notes_on_the_results": {"notes": ["The free electrons' plasma energy is 4.15 eV (3.7 across c and 4.9 along c). The plasmon is given for light polarised along c, where the crystal conducts best. That polarisation's ε₁ first rises through zero at 5.80 eV, but with an ε₂ of 3.5 that is too damped to count as a plasmon. With such a loss a zero counts only if its width is under a fifth of its energy, and this one's width is 2.07 eV. That polarisation has no plasmon up to 24 eV.", "Up to 8 eV, the mean ε₂ of the transitions between bands has a local peak of 4.6 at 6.7 eV. For light polarised along c, the ε₂ of the transitions between bands is already over 1 at 0.3 eV, the lowest energy that is looked at, so no onset is given.", "At 633 nm, depending on the polarisation, it reflects 60% across c and 56% along c, a contrast of 4 points.", "Between 0.5 and 5 eV, a small sphere of it in water absorbs with its most prominent peak at 4.82 eV, where its cross-section for each volume is 88 μm² per μm³ and ε is −1.9 + 4.6i for the polarisation that absorbs most. The sphere's plasmon needs ε₁ near −3.5 and a small ε₂.", "From 5.15 eV to 5.80 eV, ε₁ is negative for one polarisation and positive for another, and that is the widest of several such stretches. But to count as hyperbolic it has to be larger in size than ε₂ in both, and no such range is 0.05 eV wide. Within that stretch it comes nearest at 5.25 eV, where ε is 0.43 + 3.7i across c and −0.48 + 3.9i along c."]}, "run_times": {"this_property": ["r²SCAN single point with independent-particle optics (10 atoms, 512 k-points, 177 bands, k·p interpolation between the k-points): 3.2 min on 4 vCPUs (Intel Xeon)."]}}